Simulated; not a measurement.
{"formula": "Ba3ThSe7", "space_group": "Imm2", "property": "dielectric response", "method": {"name": "r²SCAN perturbation theory for the field, and r²SCAN+rVV10 finite displacements for the vibrations, at 0 K", "program": "dft", "known_error": "In our tests against measurements, in r²SCAN, electronic permittivities of main-group and closed-shell compounds were typically 4% too high (65 crystals), and static ones under 20 were 4% off (85, mostly measured at room temperature)."}, "notes": ["In our tests on crystals that have gaps under 1.5 eV and no Pb or Bi, the electronic permittivity was up to 40% off.", "The indices and the reflectance, at normal incidence, hold well below the gap and above the vibrations, and the polarisability is by Clausius and Mossotti's relation. A single permittivity is a mean over directions, and the single index and the reflectance follow from the mean electronic permittivity. The principal indices are listed lowest first, and the birefringence is their spread.", "Tensors have x along a and y in the plane of a and b, and a Born tensor is that of the atom at its site's listed position, with a row for each direction of the field. An element's sites are numbered in the structure's order.", "The listed frequencies are harmonic, at Γ and transverse, with each degenerate set given once. Stability away from Γ wasn't calculated.", "The static permittivity is for a cell that keeps its shape, so it leaves out any part from a piezoelectric strain.", "The values leave out spin–orbit coupling.", "The remaining notes are on the crystal's structure and ground state.", "The gap in r²SCAN+rVV10 is typically 20 to 30% too narrow, by our tests."], "caution": "Some of these results are doubtful; see the notes after them.", "values": {"static_permittivity": 12.0, "electronic_permittivity": 5.92, "ionic_permittivity": 6.08, "refractive_index": 2.43, "principal_refractive_indices": [2.414, 2.414, 2.473], "birefringence": 0.059, "reflectance_below_the_gap": 0.174, "electronic_polarisability_Å3_per_formula_unit": 51.4, "static_permittivity_tensor": [[12.0, 0, 0], [0, 13.3, 0], [0, 0, 10.7]], "electronic_permittivity_tensor": [[6.11, 0, 0], [0, 5.83, 0], [0, 0, 5.83]], "born_charges_e": [{"site": "Ba1", "mean": 2.78, "tensor": [[2.98, 0, 0], [0, 2.66, 0], [0, 0, 2.68]]}, {"site": "Ba2", "mean": 2.57, "tensor": [[2.32, 0, 0], [0, 2.87, -0.11], [0, -0.21, 2.51]]}, {"site": "Th", "mean": 5.07, "tensor": [[5.29, 0, 0], [0, 5.07, 0], [0, 0, 4.84]]}, {"site": "Se1", "mean": -2.62, "tensor": [[-4.4, 0, 0], [0, -1.81, 0], [0, 0, -1.64]]}, {"site": "Se2", "mean": -1.25, "tensor": [[-0.81, 0, 0.6], [0, -1.19, 0], [0.77, 0, -1.76]]}, {"site": "Se3", "mean": -2.57, "tensor": [[-2.04, 0, 0], [0, -3.58, 0.51], [0, 0.36, -2.09]]}, {"site": "Se4", "mean": -1.36, "tensor": [[-1.4, 0, 0], [0, -1.07, -0.53], [0, -0.62, -1.61]]}], "infrared_active_frequencies_cm-1": [53, 60, 64, 66, 67, 71, 82, 86, 97, 104, 107, 114, 121, 121, 123, 124, 127, 129, 132, 135, 136, 150, 165, 166, 272, 273], "permittivity_that_each_adds": [0.33, 0.02, 0.13, 0.16, 0.19, 0.05, 0.04, 0.08, 0.19, 0.45, 0.02, 0.02, 0.1, 1.0, 0.5, 0.14, 0.19, 0.41, 0.03, 0.58, 0.2, 0.75, 0.06, 0.41, 0.01, 0.01], "other_optical_frequencies_cm-1": [54, 87, 112, 122], "highest_polar_longitudinal_frequency_cm-1": 275}, "structure": {"cell": {"a": 5.825, "b": 12.484, "c": 9.534}, "sites": [["Ba", "2a", 0, 0, 0], ["Ba", "4d", 0, 0.2605, 0.2917], ["Th", "2b", 0, 0.5, 0.9072], ["Se", "2a", 0, 0, 0.3493], ["Se", "4c", 0.2955, 0, 0.699], ["Se", "4d", 0, 0.2664, 0.9479], ["Se", "4d", 0, 0.4046, 0.6113]], "relaxed_in": "r²SCAN+rVV10", "starting_structure": "a calculated one from the Materials Project"}, "ground_state": {"method": "r²SCAN+rVV10", "program": "dft", "energy_above_hull_meV_per_atom": 0, "magnetic_order": "none"}, "notes_on_the_results": {"notes": ["The least direct gap is only 1.19 eV in r²SCAN+rVV10, whose gaps are usually too narrow, so the electronic permittivity and the figures that grow with it may be too large. In our tests r²SCAN's ε∞ was 7% above measurement in GaAs, but 29% in Cu₂O, whose band edge has d states.", "Of the 6.08 that the ions add to the mean permittivity, 1.00 comes from the vibration at 121 cm⁻¹ (kinetic energy 66% Se and 33% Ba), 0.75 from that at 150 cm⁻¹ (74% Se and 25% Th) and 0.58 from that at 135 cm⁻¹ (52% Se and 46% Th). The lowest vibration that adds 0.1 or more is at 53 cm⁻¹ (84% Se and 16% Ba), and adds 0.33. The polar vibrations' mean frequency, weighted by what each adds and taken over inverse squares, is 103 cm⁻¹.", "The lowest optical vibration's kinetic energy is 84% Se and 16% Ba, and the highest one's 100% Se."]}, "run_times": {"this_property": ["r²SCAN+rVV10 finite-difference Γ-point phonons with their ground state (11 atoms, 72 k-points): 4.2 min on 16 vCPUs (Intel Xeon).", "r²SCAN DFPT permittivity and Born charges with their ground state (11 atoms, 72 k-points, further k-points of its own for the field's response): 35 s on 16 vCPUs (AMD EPYC).", "Together these used 76 vCPU-minutes."]}}